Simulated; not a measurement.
{"formula": "Cs2AgInCl6", "space_group": "Fm-3m", "property": "Bader charges", "method": {"name": "r²SCAN+rVV10, with Bader's analysis of the density", "program": "our DFT code", "known_error": "In our tests on over 100 crystals, our DFT code's and VASP's mean charges of an element differed by 0.01 e in the median, and by about 0.3 e at most, in perchlorates, where our DFT code's match a calculation with all the electrons."}, "notes": ["A Bader charge is not an oxidation state: in a salt it's usually smaller, and in an alloy it also counts how the atoms share the space.", "Our own script averages the atoms' charges, and gives any maximum of the density on a bond between two like atoms of a non-metal or metalloid to those atoms.", "The remaining notes are on the crystal's structure and ground state.", "r²SCAN+rVV10 puts Cu's and Ag's filled d levels too high, so such a compound's gap is typically 1 to 2 eV too narrow, and can close."], "values": {"mean_charges_e": {"Cs": 0.88, "Ag": 0.67, "In": 1.72, "Cl": -0.69}, "mean_basin_volumes_Å3": {"Cs": 36.6, "Ag": 18.2, "In": 13.5, "Cl": 29.7}}, "structure": {"cell": {"a": 10.423}, "sites": [["Cs", "8c", 0.25, 0.25, 0.25], ["Ag", "4a", 0, 0, 0], ["In", "4b", 0.5, 0.5, 0.5], ["Cl", "24e", 0.2576, 0, 0]], "relaxed_in": "r²SCAN+rVV10", "starting_structure": "a measured one from the Crystallography Open Database"}, "ground_state": {"method": "r²SCAN+rVV10", "program": "our DFT code", "energy_above_hull_meV_per_atom": 0, "magnetic_order": "none"}, "run_times": {"this_property": ["Our DFT code, r²SCAN+rVV10 single point with Bader charges (10 atoms, 5×5×5 k-mesh): 17 s on 4 vCPUs (AMD EPYC)."]}}